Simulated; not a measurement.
{"formula": "ZrS2", "space_group": "R-3m", "property": "point defect", "of": {"defect": "S vacancy", "site": ["S", "6c", 0, 0, 0.2104]}, "method": {"name": "DD-RSH-CAM supercell at one k-point, with the atoms held where r²SCAN+rVV10 left them after a search in PBEsol, and corrected for its size", "program": "VASP 6.6.1, with our DFT code for the band gap and the permittivities, and pydefect 0.10.1 for the correction", "known_error": "Seven anion vacancies' levels were 0.2 eV from measured ones on average."}, "notes": ["VASP then ran DD-RSH-CAM on three of the defect's structures and on the perfect cell, with the atoms held. Those are the states that were stable in r²SCAN or might become so, and the hybrid hasn't tested any other charge. The valence-band top is the perfect cell's highest level, moved by r²SCAN's step from its k-point to the true top, and the gap of 1.8 eV is DD-RSH-CAM's by our DFT code. DD-RSH-CAM's share of exact exchange falls from 100% at short range to 13% at long range, which is the inverse of the crystal's electronic permittivity, and is half way between at 0.4 Å. Where a band edge is made of d levels whose shell isn't full, DD-RSH-CAM's gap can be far too wide: by 1 to 3 eV in the monoxides from MnO to NiO (Liu et al., 2020, J. Phys.: Condens. Matter 32, 015502). In our tests it is 0.7 eV too wide in TiO₂, whose shell is empty, and in LiCoO₂, whose cobalt has no moment, it is 6.5 eV where HSE06 gives 4.2.", "The remaining notes are on the crystal's structure and ground state.", "The gap in r²SCAN+rVV10 is typically 20 to 30% too narrow, by our tests."], "caution": "Some of these results are doubtful; see the notes after them.", "structure": {"cell": {"a": 3.676, "c": 35.553}, "sites": [["Zr", "6c", 0, 0, 0.0824], ["S", "6c", 0, 0, 0.2104], ["S", "6c", 0, 0, 0.3752]], "relaxed_in": "r²SCAN+rVV10", "starting_structure": "a calculated one from the Alexandria database"}, "values": {"stable_charges": null, "transition_levels": null}, "ground_state": {"method": "r²SCAN+rVV10", "program": "our DFT code", "energy_above_hull_meV_per_atom": 0, "magnetic_order": "none"}, "notes_on_the_results": {"notes": ["Charges from +2 to 0 were calculated, in a supercell of 48 atoms whose images lie 9.7 Å apart. There, at one mean-value k-point, away from Γ, VASP relaxed six defect structures with PBEsol, and then, with r²SCAN+rVV10, the best at each charge that the defect held. A relaxation stops, often at its first step in the second functional, once it is predicted to gain under 4 meV more in the first or 8 meV in the second, and that gain is counted. One that runs out of steps may have up to 50 meV left. The size correction (after Kumagai and Oba) uses a static permittivity of 6 to 43 by axis. Of two sites it is on the one that is lowest at a charge of +2, by 0.02 eV in PBEsol. Its other charges were started only there, and on another site its levels may differ.", "Its levels in DD-RSH-CAM aren't settled, since at a charge of +1 and 0 a carrier has a wide orbital, which in so small a cell gains up to 0.2 eV too much by exchange with itself.", "Counting from the valence-band top, the study from r²SCAN+rVV10's energies, in HSE06's gap of 1.6 eV, has (+2/+1) at 1.50 eV; (+1/0) not settled. That puts (+2/+1) 0.13 eV below HSE06's conduction-band bottom.", "These further numbers aren't settled. By DD-RSH-CAM's own states, at +2, +1 and 0, (+2/+1) lies 0.41 eV below the conduction-band bottom, and (+1/0) lies 0.07 eV below the conduction-band bottom. The energy of so spread an electron depends on the cell. At its one k-point, the perfect crystal's lowest empty level lies 0.25 eV above the conduction-band bottom, and the electron gains up to 0.22 eV by exchange with itself."]}, "run_times": {"this_property": ["Our DFT code, r²SCAN DFPT permittivity and Born charges with their ground state (6 atoms, 121 k-points, 392-point k-mesh for the density and further k-points of its own for the field's response): 46 s on 4 vCPUs (AMD EPYC).", "Our DFT code, RPA@r²SCAN dielectric matrix at one q-point with its ground state (6 atoms, 16 k-points, 1,245 empty bands, 150 eV screening cutoff): 23 s on 16 vCPUs (Intel Xeon).", "Our DFT code, DD-RSH-CAM single point (6 atoms, 121 k-points): 36 s on 16 vCPUs (Intel Xeon).", "Our DFT code, DD-RSH-CAM's screened stand-in single point with band energies, 2 runs (6 atoms, 121 k-points): 60 s (bands at 2 k-points) and 61 s (bands at 1 k-point) on 16 vCPUs (Intel Xeon).", "Our DFT code, r²SCAN single point, 2 runs (6 atoms): 6 s (100 k-points) and 7 s (338 k-points) on 4 vCPUs (AMD EPYC).", "Our DFT code, r²SCAN single point with band energies, 3 runs (6 atoms, 100 k-points): from 5 s (bands at 8 k-points) to 9 s (bands at 61 k-points) on 4 vCPUs (AMD EPYC), summing to 20 s.", "Our DFT code, HSE06 single point with band energies, 2 runs (6 atoms, 121 k-points): 61 s (bands at 1 k-point) and 64 s (bands at 2 k-points) on 16 vCPUs (Intel Xeon).", "Our DFT code, r²SCAN single point with band energies (6 atoms, 128 k-points, bands at 4 k-points): 9 s on 4 vCPUs (Intel Xeon).", "Our DFT code, r²SCAN DFPT Γ-point phonons, permittivity and Born charges with their ground state (6 atoms, 121 k-points, 392-point k-mesh for the density and further k-points of its own for the field's response): 33 s on 16 vCPUs (Intel Xeon).", "pydefect, finite-size charge corrections, 9 runs: 2 to 3 s each on 4 vCPUs, summing to 24 s.", "Its runs, timed or not, include those on the perfect crystal, and the semilocal search for the defect's structures."]}}